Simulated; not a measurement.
{"formula": "HgNpSnCl6", "space_group": "P312", "property": "effective masses", "method": {"name": "r²SCAN+rVV10 without spin–orbit coupling or phonons, as the bare bands' conductivity masses, averaged over each edge's carriers at 300 K", "program": "The DFT code and BoltzTraP2 26.3.1", "known_error": "We have no test on magnets or on bands as narrow as its electrons', whose masses depend strongly on the functional, and whose real carriers often hop as small polarons."}, "notes": ["A carrier's mass is the harmonic mean over directions.", "The distance to the next band is the least at one k-point, among the states within 0.1 eV of the edge.", "A density-of-states mass is that of one band with both spins which would hold as many carriers.", "The moments are held in their order, which a real crystal may have lost at 300 K. Another order, even of nearly the same energy, can halve or double a heavy mass.", "In reality an actinide's 5f bands are much changed by spin–orbit coupling and by correlation, which are left out, so the figures for any edge that is made of them are only a rough guide.", "Coordinates of k are in the reciprocal axes of the conventional cell.", "The remaining notes are on the crystal's structure and ground state.", "A partly filled 5f shell has several states in r²SCAN, and a calculation can end in one that is up to 0.1 eV per atom above the lowest, with another gap and another ranking of the magnetic orders.", "The ground state's moments on neptunium are the spins alone, without the orbital moments that spin–orbit coupling brings. The real moments on neptunium, and their order, may be quite different, or they may vanish.", "r²SCAN puts the filled 5f levels of neptunium too high and the empty ones too low, so the real gap may be much wider than r²SCAN's, as it was by 1.5 to 2 eV in our tests of three dioxides.", "r²SCAN+rVV10 can choose the wrong magnetic order, or give one to a crystal that really has none."], "caution": "Some of these results are doubtful; see the notes after them.", "values": {"electron_mass_mₑ": 38, "electron_masses_by_direction_mₑ": {"in the ab plane": 38, "along c": 36}, "electron_density_of_states_mass_mₑ": 14, "effective_density_of_conduction_states_at_300_K_per_cm3": 1.4e+21, "conduction_bottom_at": "near k = (0.65, −0.31, 0.37)", "distance_to_the_next_conduction_band_of_its_spin_eV": 0.0, "distance_to_the_conduction_bottom_of_the_other_spin_eV": 0.54, "hole_mass_mₑ": 2.1, "hole_masses_by_direction_mₑ": {"in the ab plane": 2.2, "along c": 1.9}, "hole_density_of_states_mass_mₑ": 1.2, "effective_density_of_valence_states_at_300_K_per_cm3": 3.3e+19, "valence_top_at": "Γ", "distance_to_the_next_valence_band_of_its_spin_eV": 0.95, "distance_to_the_valence_top_of_the_other_spin_eV": 0.17}, "structure": {"cell": {"a": 7.232, "c": 7.238}, "sites": [["Hg", "1a", 0, 0, 0], ["Np", "1d", "1/3", "2/3", 0.5], ["Sn", "1f", "2/3", "1/3", 0.5], ["Cl", "6l", 0.0214, 0.3848, 0.2942]], "relaxed_in": "r²SCAN+rVV10", "starting_structure": "a calculated one from the Alexandria database"}, "ground_state": {"method": "r²SCAN+rVV10", "program": "dft", "energy_above_hull_meV_per_atom": 173, "magnetic_order": "ferromagnetic", "kind_of_order_is_decided_in_this_method": false}, "notes_on_the_results": {"notes": ["HSE06 puts the conduction bottom at M, so the electrons' masses may differ from these.", "HSE06 puts the valence top at A, so the holes' masses may differ from these.", "The gap of these bands, 0.71 eV, is well under HSE06's, 1.48, so their edges may be other states than the real ones, or have other shapes.", "The remaining notes are on the crystal's structure and ground state.", "The crystal's relaxation moved far from the starting structure.", "The crystal's strongest bonds, judged by their lengths, formed layers before its relaxation, and now form a three-dimensional network.", "The magnetic order is undecided, since the lowest states are too close to rank with confidence. The spins lie 7.2 Å or more apart and hardly couple, so they would be paramagnetic at all but the lowest temperatures.", "The gap depends on the order: in r²SCAN+rVV10 and on the same k-points, another state, with opposed spins and no net moment, has a gap that is 0.09 eV wider."]}, "run_times": {"this_property": ["r²SCAN+rVV10 single point with band energies, 5 runs (9 atoms, 150 k-points, spin-polarised): from 38 s (bands at 33 k-points) to 2.4 min (bands at 320 k-points) on 16 vCPUs (Intel Xeon), summing to 7.2 min.", "BoltzTraP2, band interpolation and Boltzmann transport (9 atoms, 6 bands, 94 irreducible k-points): 3 s on 4 vCPUs (AMD EPYC).", "Together these used 1.9 vCPU-hours."]}}